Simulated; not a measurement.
{"formula": "La2ZrN2Te2", "space_group": "I4/mmm", "property": "phonon spectrum", "method": {"name": "harmonic phonons by finite displacements in r²SCAN", "program": "Our DFT code for the forces and phonopy 4.13 for the interpolation, with our own scripts for the force constants and sums", "known_error": "In our tests of r²SCAN, 11 of 136 crystals with a measured structure had an imaginary mode, and in 7 crystals whose lowest mode was at 20i to 73i cm⁻¹, VASP's lay within 9 cm⁻¹ of it."}, "notes": ["The force constants are from frozen waves at 4 distinct wavevectors, on a superlattice that is at least 8 Å across.", "The LO–TO splitting is from Born charges and ε∞ found by perturbation theory in our DFT code with r²SCAN.", "The optical frequencies at Γ are without the shift of the longitudinal modes.", "The zone's boundary is listed only where a wave doubles the cell.", "The dispersion's lines are in the reciprocal axes of the conventional cell, and run from Γ up to the wave that doubles the primitive cell. A point with * is interpolated, which is least sure for the lowest branches, and can make a real mode imaginary. At ζ = 0 the longitudinal modes have their shift for that direction. On a superlattice under 10 Å across, a low mode with * can be off by half or more, as one was in our test of HfVGe.", "A negative frequency is an imaginary one.", "Wavevectors q are in the reciprocal axes of the conventional cell.", "The values leave out spin–orbit coupling.", "The remaining notes are on the crystal's structure and ground state.", "With spin–orbit coupling a gap in r²SCAN is usually too narrow, so it needn't be nearer the real one than the gap without."], "caution": "Some of these results are doubtful; see the notes after them.", "values": {"has_imaginary_modes": true, "most_imaginary_frequency_cm-1": -171, "most_imaginary_at": "q = (1/2, 1/2, 0)", "highest_frequency_cm-1": 758, "optical_frequencies_at_gamma_cm-1": [-136, -136, 64, 65, 65, 84, 105, 105, 121, 121, 125, 152, 158, 158, 160, 317, 476, 476], "highest_longitudinal_frequency_at_gamma_cm-1": 550, "frequencies_at_zone_boundary_cm-1": {"q = (1/2, 1/2, 0)": [-171, 40, 49, 56, 63, 70, 101, 116, 116, 121, 122, 122, 126, 160, 262, 264, 280, 280, 458, 549, 758], "q = (0, 0, 1)": [-136, -136, 32, 35, 35, 56, 56, 78, 110, 110, 110, 112, 117, 117, 158, 158, 165, 170, 403, 476, 476], "q = (1/2, 0, 1/2)": [-79, 46, 80, 91, 92, 94, 94, 96, 100, 109, 120, 141, 155, 166, 208, 247, 280, 294, 365, 443, 701]}, "dispersion_cm-1": {"(ζ, 0, 0)": {"ζ = 0": [-136, 0, 0, 0, 64, 65, 65, 84, 94, 105, 121, 121, 125, 152, 154, 158, 160, 272, 317, 476, 550], "ζ = 1/4*": [-57, 36, 46, 74, 80, 84, 95, 102, 114, 115, 125, 148, 149, 151, 179, 182, 185, 301, 325, 465, 631], "ζ = 1/2*": [-79, 46, 79, 91, 93, 95, 96, 97, 97, 107, 120, 141, 155, 166, 209, 247, 280, 294, 365, 443, 701], "ζ = 3/4*": [-50, 37, 51, 70, 86, 92, 101, 102, 106, 110, 114, 137, 149, 157, 177, 178, 193, 304, 330, 466, 609], "ζ = 1": [-136, -136, 32, 35, 35, 56, 56, 78, 110, 110, 110, 112, 117, 117, 158, 158, 165, 170, 403, 476, 476]}, "(ζ, ζ, 0)": {"ζ = 0": [-136, 0, 0, 0, 64, 65, 65, 84, 94, 105, 121, 121, 125, 152, 154, 158, 160, 272, 317, 476, 550], "ζ = 1/8*": [-98, 12, 29, 45, 61, 68, 85, 103, 111, 117, 120, 127, 138, 143, 163, 165, 177, 308, 321, 483, 587], "ζ = 1/4*": [-65, 31, 39, 52, 78, 86, 97, 97, 105, 116, 116, 125, 144, 171, 202, 216, 223, 289, 398, 506, 665], "ζ = 3/8*": [-129, 38, 48, 50, 65, 83, 96, 107, 110, 116, 121, 126, 132, 167, 248, 263, 264, 271, 445, 535, 732], "ζ = 1/2": [-171, 40, 49, 56, 63, 70, 101, 116, 116, 121, 122, 122, 126, 160, 262, 264, 280, 280, 458, 549, 758]}, "(0, 0, ζ)": {"ζ = 0": [-136, -136, 0, 0, 0, 64, 65, 65, 105, 105, 113, 121, 121, 125, 158, 158, 160, 169, 402, 476, 476], "ζ = 1/4*": [-136, -136, 12, 12, 12, 64, 64, 66, 105, 105, 112, 121, 121, 124, 158, 158, 161, 169, 402, 476, 476], "ζ = 1/2*": [-136, -136, 22, 22, 22, 62, 62, 71, 107, 107, 110, 120, 120, 120, 158, 158, 163, 170, 403, 476, 476], "ζ = 3/4*": [-136, -136, 30, 31, 31, 58, 58, 76, 109, 109, 109, 115, 118, 118, 158, 158, 164, 170, 403, 476, 476], "ζ = 1": [-136, -136, 32, 35, 35, 56, 56, 78, 110, 110, 110, 112, 117, 117, 158, 158, 165, 170, 403, 476, 476]}}, "density_of_states": {"bin_width_cm-1": 40, "percent_of_modes": [3, 13, 30, 12, 9, 4, 7, 3, 1, 1, 1, 3, 2, 1, 0, 1, 1, 2, 1], "percent_imaginary": 6.3}, "mean_frequency_cm-1": null, "zero_point_energy_meV_per_atom": null, "vibrational_entropy_J_per_K_mol_atoms": null, "isochoric_heat_capacity_J_per_K_mol_atoms": null}, "structure": {"cell": {"a": 4.347, "c": 17.021}, "sites": [["La", "4e", 0, 0, 0.3983], ["Zr", "2a", 0, 0, 0], ["N", "4c", 0, 0.5, 0], ["Te", "4e", 0, 0, 0.1768]], "relaxed_in": "r²SCAN", "starting_structure": "a calculated one from the Alexandria database"}, "ground_state": {"method": "r²SCAN", "program": "our DFT code", "energy_above_hull_meV_per_atom": 75, "magnetic_order": "none"}, "notes_on_the_results": {"notes": ["There are imaginary modes at 4 of the 4 wavevectors that were calculated. The lowest calculated mode is 171i cm⁻¹ at q = (1/2, 1/2, 0). It has 100% of its kinetic energy on N, and moves the atoms mostly perpendicular to c. N moves furthest. So the crystal would distort at 0 K, unless zero-point motion prevents it. Heat can make such a structure stable, which harmonic phonons can't show.", "The sums over the modes don't count as values, since they need every mode to be real. With every imaginary mode, which is 6.3% of all, taken as a real one of the same size, the sums over the zone give a mean frequency of 183 cm⁻¹, a zero-point energy of 34.0 meV per atom, and at 298 K an entropy of 36.9 and a heat capacity of 22.7 J/(K·mol of atoms).", "The remaining notes are on the crystal's structure and ground state.", "Without spin–orbit coupling, a narrow gap in r²SCAN of a compound of Sb, Te, Hg or Tl can be too wide as well as too narrow."]}, "run_times": {"this_property": ["Our DFT code, r²SCAN single point (7 atoms, 512 k-points): 11 s on 4 vCPUs (AMD EPYC).", "Our DFT code, r²SCAN single point, 24 runs: from 13 s (7 atoms, 512 k-points) to 1.9 min (14 atoms, 256 k-points) on 16 vCPUs, summing to 17 min.", "Our DFT code, r²SCAN DFPT permittivity and Born charges with their ground state (7 atoms, 243 k-points, further k-points of its own for the field's response): 14 s on 16 vCPUs (AMD EPYC).", "phonopy, phonon spectrum and thermal properties from given force constants (7 atoms): 2 s on 4 vCPUs (Intel Xeon).", "phonopy, phonon density of states from given force constants (7 atoms): 2 s on 4 vCPUs (Intel Xeon).", "phonopy, phonon dispersion from given force constants (7 atoms): 2 s on 4 vCPUs (Intel Xeon).", "Together these used 4.6 vCPU-hours."]}}